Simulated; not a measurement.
{"formula": "Ba2NCl", "space_group": "R-3m", "property": "lattice thermal conductivity", "of": {"temperature_K": 300}, "method": {"name": "the phonons' Boltzmann equation with three-phonon, four-phonon and isotope scattering, and wave-like tunnelling between branches, on forces from r²SCAN+rVV10", "program": "The DFT code, phono3py 4.13 and FourPhonon 1.3, with our own scripts for the force constants", "known_error": "In our tests near 300 K, some in PBEsol, crystals that were too anharmonic for this method or had imaginary modes came out at 0.3 to 4 times the measured value."}, "notes": ["The crystal is taken as perfectly ordered, and any mixing of its elements on one kind of site, as in a solid solution, would usually lower the conductivity, and greatly if their masses differ widely.", "Wavevectors q are in the reciprocal axes of the conventional cell.", "The remaining notes are on the crystal's structure and ground state.", "The gap in r²SCAN+rVV10 is typically 20 to 30% too narrow, by our tests."], "caution": "Some of these results are doubtful; see the notes after them.", "structure": {"cell": {"a": 4.075, "c": 22.747}, "sites": [["Ba", "6c", 0, 0, 0.2686], ["N", "3a", 0, 0, 0], ["Cl", "3b", 0, 0, 0.5]], "relaxed_in": "r²SCAN+rVV10", "starting_structure": "a calculated one from the Materials Project"}, "values": {"conductivity_W_per_m_K": null}, "ground_state": {"method": "r²SCAN+rVV10", "program": "dft", "energy_above_hull_meV_per_atom": 0, "magnetic_order": "none"}, "notes_on_the_results": {"notes": ["The conductivity isn't settled, since at 300 K the calculated widths of its phonons are on average 8.3% of their frequencies, and we trust this perturbation theory only up to 8%. The fitted force constants give no imaginary phonon.", "The solution itself came to 1.57 W/(m K), as a mean over directions. That and the figures below may be far off, and count as no values. In our tests, crystals that were too anharmonic mostly came out at 0.4 to 0.9 times their measured conductivities, but CuI at 4 times. The force constants were fitted to the forces in 108 randomly displaced supercells, with Born charges found by perturbation theory with r²SCAN.", "By direction, the solution came to 1.74 W/(m K) in the plane of a and b, and 1.24 along c.", "The heat capacity is 1.45 MJ/(m³ K). In displacements as large as classical thermal motion's, the cubic forces are 21% of the harmonic ones. The strongest bonds set that figure, which says little of a loosely held atom. Over all the modes, most of which carry little heat, the phonons' widths are on average 8.3% of their frequencies. Four-phonon collisions make 13% of the scattering of those that carry the heat.", "Half of the heat is carried by phonons below 59 cm⁻¹, and nine tenths below 274, in a spectrum that reaches 421. Half is carried by free paths of over 4.1 nm, in modes that hold 6.0% of the heat capacity. Half is carried by phonons that are faster than 1.9 km/s, and half by those that live longer than 2.5 ps. These medians follow whichever modes still carry the heat, so more scattering can raise them.", "By frequency, in steps of 50 cm⁻¹ from zero, the shares of the heat are 44, 31, 9, 2, 3, 4 and 5%, with 3% above 350. By branch, counted from the lowest at each wavevector, the first 6 carry 21, 21, 20, 10, 5 and 1%, and the other 6 together 22%.", "These are the 8 modes with the largest shares of the heat on this mesh of 3,969 wavevectors, each with its number of equivalent wavevectors, its frequency, speed and lifetime, and their joint share: branch 3 at q = (1/21, 0, 0), ×6, 17 cm⁻¹, 3.9 km/s, 24 ps, 2.6%; branch 1 at q = (0, 1/21, 1/3), ×6, 13 cm⁻¹, 2.1 km/s, 79 ps, 2.4%; branch 3 at q = (0, 0, 1/3), ×2, 20 cm⁻¹, 4.1 km/s, 41 ps, 2.0%; branch 2 at q = (1/21, 0, 1/3), ×6, 14 cm⁻¹, 2.2 km/s, 58 ps, 1.9%; branch 1 at q = (1/21, 0, 0), ×6, 9 cm⁻¹, 2.1 km/s, 52 ps, 1.7%; branch 2 at q = (1/21, 0, 0), ×6, 10 cm⁻¹, 2.4 km/s, 37 ps, 1.5%; branch 3 at q = (0, 1/21, 1/3), ×6, 26 cm⁻¹, 3.8 km/s, 11 ps, 1.1%; branch 2 at q = (1/21, 1/21, 1/3), ×12, 19 cm⁻¹, 2.3 km/s, 18 ps, 1.0%. The modes nearest Γ also stand for the longer waves that the mesh misses, so their shares, and those of the lowest frequencies, depend on the mesh.", "It would be 14% higher without four-phonon scattering, the same with one isotope of each element, and 1% higher by relaxation times. Tunnelling between modes gives 14% of it, or 0.22 W/(m K), which is left out of the shares of the heat above. Our own correction for the longest sound waves, which phono3py's mesh samples poorly, gives 6% of the conductivity. In grains of 100 nm, whose walls scatter every phonon, it is 1.38 W/(m K), or 88% as much. That includes 0.22 W/(m K) of tunnelling, which was calculated again with the walls' scattering added to the modes' widths. Of the heat in those grains, tunnelling aside, half is carried below 68 cm⁻¹ and nine tenths below 285, and the lowest three branches carry 56%. With tunnelling, the conductivity within such a grain is 1.57 W/(m K) along a, 1.57 along b and 0.99 along c. Tunnelling isn't calculated again for the mean values without four-phonon scattering and with one isotope of each element, but is held at 0.22 W/(m K).", "By the fitted force constants, the lowest optical mode at Γ is 67 cm⁻¹, moving the atoms mostly perpendicular to c, with 100% of its kinetic energy on Ba; and the lowest mode of the waves that double the cell, at q = (0, 0, 3/2), is 33 cm⁻¹, moving the atoms mostly perpendicular to c, with 98% of its kinetic energy on Ba. Under 40 cm⁻¹ the fit can be off by tens of cm⁻¹, and can hide a weak instability. A mode can be low because its atoms are heavy, so these shares needn't show which atom is held most loosely.", "At 300 K its phonons are strongly damped. Heat then also shifts their frequencies, which is left out, and can change the value by a third or more.", "A separate calculation of its harmonic spectrum, by frozen waves, found no imaginary mode at its own wavevectors."]}, "run_times": {"this_property": ["Drawing of randomly displaced supercells: 1 s on 4 vCPUs (Intel Xeon).", "r²SCAN+rVV10 single point, 52 runs: from 6 s (28 atoms, 12 k-points) to 21 s (32 atoms, 24 k-points) on 16 vCPUs, summing to 9.3 min.", "r²SCAN+rVV10 single point, 60 runs: from 9 s (16 atoms, 2×2×2 k-mesh) to 26 s (28 atoms, 8 k-points) on 4 vCPUs (AMD EPYC), summing to 17 min.", "r²SCAN DFPT permittivity and Born charges with their ground state (4 atoms, 256 k-points, further k-points of its own for the field's response): 24 s on 4 vCPUs (AMD EPYC).", "phono3py and FourPhonon, phonon Boltzmann transport with three-phonon scattering and randomly sampled four-phonon processes, after a fit of force constants to given forces (4 atoms, 3,969 three-phonon q-points): 4.3 min on 16 vCPUs (AMD EPYC).", "Together these used 4.8 vCPU-hours."]}}